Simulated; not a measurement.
{"series": "Loss of Cl from WClₙ as a radical, in the gas", "what_changes": "the number of ligands, n", "about": "These values are gathered from the members' own records, and the series may have further members that aren't given here. A pair of members is compared in the methods that have both. The methods disagree on it if two put it in opposite orders, each by more than any stated margin, and it's otherwise too close to tell if one is within that margin. Signs are counted likewise. A percentage is null where the mean size is within the margin. Agreement between methods doesn't show that they're right.", "quantities": [{"quantity": "the reaction's enthalpy at 298 K, in kJ/mol", "methods_and_checks": ["Single points, in Gaussian bases, on PBE0-D3(BJ) structures, with shared vibrational and spin–orbit terms. CCSD(T) is in a triple-zeta basis, with MP2's correction to quadruple zeta. A member may never have been made. The check that follows covers only the members that are marked as within it. On 30 measured transition metals' bond enthalpies (nearly all to F, Cl or methyl, and none of them to Zr or Hf), ωB97M-V is off by a mean of 18 kJ/mol (4.8%), and passes the marks that were set beforehand."], "members": [{"member": "WCl6", "note": "It's within the check. WCl5 has a degenerate ground state, whose spin–orbit lowering (about 13 kJ/mol to first order) is treated only roughly, and may be missed in part or wholly. Every method shares that error.", "ωB97M-V": 183.1, "PBE0-D3(BJ)": 213.6, "r²SCAN-D4": 241.0, "ωB97M(2)": 205.3, "CCSD(T)": 196.3}, {"member": "WCl5", "note": "It's within the check. WCl5 has a degenerate ground state, whose spin–orbit lowering (about 13 kJ/mol to first order) is treated only roughly, and may be missed in part or wholly. Every method shares that error.", "ωB97M-V": 255.6, "PBE0-D3(BJ)": 268.1, "r²SCAN-D4": 281.3, "ωB97M(2)": 270.4, "CCSD(T)": 259.4}, {"member": "WCl4", "note": "It's within the check.", "ωB97M-V": 363.6, "PBE0-D3(BJ)": 368.5, "r²SCAN-D4": 385.8, "ωB97M(2)": 368.0, "CCSD(T)": 357.4}, {"member": "WCl3", "note": "It's within the check. In ωB97M-V the triplet of WCl2 is only 7 kJ/mol higher, which is too little to be sure of its spin.", "ωB97M-V": 429.6, "PBE0-D3(BJ)": 428.2, "r²SCAN-D4": 435.8, "ωB97M(2)": 429.0, "CCSD(T)": 420.5}, {"member": "WCl2", "note": "It's within the check. In ωB97M-V the triplet of WCl2 is only 7 kJ/mol higher, which is too little to be sure of its spin.", "ωB97M-V": 440.4, "PBE0-D3(BJ)": 435.4, "r²SCAN-D4": 440.4, "ωB97M(2)": 443.5, "CCSD(T)": 433.4}, {"member": "WCl", "note": "It's within the check. In ωB97M-V the quintet of W is only 12 kJ/mol higher, which is too little to be sure of its spin.", "ωB97M-V": 413.1, "PBE0-D3(BJ)": 404.4, "r²SCAN-D4": 409.9, "ωB97M(2)": 416.1, "CCSD(T)": 398.6}], "agreement": {"margin": 4.0, "all methods": {"on_each_member's_sign": {"agree": 6, "disagree": 0}, "on_each_pair's_order": {"agree": 15, "disagree": 0}}, "PBE0-D3(BJ) against ωB97M-V": {"on_each_member's_sign": {"agree": 6, "disagree": 0}, "on_each_pair's_order": {"agree": 15, "disagree": 0}, "mean_difference": 5.47, "mean_absolute_difference_as_percent_of_the_mean_size": 3.0, "mean_absolute_difference_in_changes_between_members_as_percent_of_their_mean_size": 13.7}, "r²SCAN-D4 against ωB97M-V": {"on_each_member's_sign": {"agree": 6, "disagree": 0}, "on_each_pair's_order": {"agree": 15, "disagree": 0}, "mean_difference": 18.1, "mean_absolute_difference_as_percent_of_the_mean_size": 5.5, "mean_absolute_difference_in_changes_between_members_as_percent_of_their_mean_size": 21.5}, "ωB97M(2) against ωB97M-V": {"on_each_member's_sign": {"agree": 6, "disagree": 0}, "on_each_pair's_order": {"agree": 15, "disagree": 0}, "mean_difference": 7.82, "mean_absolute_difference_as_percent_of_the_mean_size": 2.3, "mean_absolute_difference_in_changes_between_members_as_percent_of_their_mean_size": 8.1}, "CCSD(T) against ωB97M-V": {"on_each_member's_sign": {"agree": 6, "disagree": 0}, "on_each_pair's_order": {"agree": 15, "disagree": 0}, "mean_difference": -3.3, "mean_absolute_difference_as_percent_of_the_mean_size": 2.6, "mean_absolute_difference_in_changes_between_members_as_percent_of_their_mean_size": 9.6}}}, {"quantity": "the length of the bond that breaks, in Å", "methods_and_checks": ["Relaxed in PBE0-D3(BJ), in the DFT code. On 33 measured gas-phase bond lengths, PBE0-D3(BJ) is off by a mean of 0.009 Å (0.5%), and passes the marks that were set beforehand."], "members": [{"member": "WCl6", "PBE0-D3(BJ)": 2.283}, {"member": "WCl5", "PBE0-D3(BJ)": 2.3}, {"member": "WCl4", "PBE0-D3(BJ)": 2.237}, {"member": "WCl3", "PBE0-D3(BJ)": 2.238}, {"member": "WCl2", "PBE0-D3(BJ)": 2.257}, {"member": "WCl", "PBE0-D3(BJ)": 2.264}]}]}